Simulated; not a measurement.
{"material": "P-3m1 PtSe₂(0001) on F-43m GaAs(110)", "family": "metals on semiconductors and insulators", "design": {"substrate": "GaAs", "film": "PtSe2", "fit": 1}, "method": "One abrupt interface between two stoichiometric slabs in vacuum, at 0 K, with the film strained to the substrate. Indices are on the axes of each space group's standard setting. Each crystal was relaxed beforehand in r²SCAN+rVV10 in VASP. The learned potential PET-MAD ranked its faces and endings, and with D3 chose the arrangement, and but for magnetic metals and some other magnets set the film's thinning and inner displacements and each slab's far face, which DFT holds as they are. r²SCAN+rVV10 in our DFT code (PAW, 480 eV, dipole correction) relaxed up to 6 Å on each side of the interface, and the same atoms of each slab alone, for up to three pairs of endings. The values are those of the pair with the highest work of separation less the cost of its two cuts, which is the potential's less what the bare slabs gain in DFT. Band edges are those of the unstrained bulk crystals in HSE06, plus any spin–orbit shift from r²SCAN in VASP, lined up by the atoms' potentials in each slab's middle, and followed to the interface along any field there.", "check_against_measurements": {"summary": "The barriers were compared with published measurements on 249 pairs, whatever face was measured and with a pair's two barriers related by its measured gap, and were 0.45 eV off for electrons and 0.53 for holes (root mean square), with the largest misses on wide gaps. Their differences between two substrates under one metal beat predicting none, though for electrons only narrowly without the gaps of over 5 eV, but those between two metals on one substrate didn't: they were 0.44 eV off against 0.38, though 70% of those measured at 0.2 eV or more had the right sign. The works were compared with those of 62 pairs, mostly from liquid drops on ceramics or glass and then raised by 28% (the median by which the solid metals' calculated surface energies exceed their liquids' measured surface tensions), and were 0.76 J/m² too high on average, most of all on nitrides, SiC and diamond, and their differences were worse than predicting none (1.04 against 0.54 J/m²). The dipole is unchecked. Where two metals' barriers were calculated to differ by 0.65 eV or more, the measured difference was typically a third of that, so a ranking of metals is the calculation's, and may not hold in real contacts. The 25 electron barriers that were calculated at 0.6 eV or less, with 1.5 eV or more for holes, were 0.5 eV too low on average. About a fifth of the library was added after this comparison: most of its magnets, ordered alloys and semimetals, every crystal of over 24 atoms, and those with Pr, Nd or a noble gas. Eleven electron barriers with those metals, seven of them Cr's, were then 0.77 eV off, or 0.43 without Cr on BN, which was 2.2 eV too low. Three more were stopped unfinished.", "properties": {"electron barrier": {"bar": "missed, with an error in a change of substrate of 0.63 eV, against a bar of 0.40 and 1.31 for predicting no change", "least_change_taken_as_resolved": "0.65 eV"}, "hole barrier": {"bar": "missed, with an error in a change of substrate of 0.80 eV, against a bar of 0.40 and 1.71 for predicting no change", "least_change_taken_as_resolved": "0.8 eV"}}, "failed": {"a barrier's change between two metals on one substrate": "an error of 0.44 eV, against a bar of 0.40 and 0.38 for predicting no change", "work of separation": "an error in a change of 1.04 J/m², against a bar of 0.45 and 0.54 for predicting no change"}}, "known_limit": "Against measurements of liquid metals on crystals with a gap, this method's works of separation did worse than predicting no change. They are those of ideal, clean faces, and can be many times the measured ones, above all on diamond, SiC and nitrides. Our DFT code often warns that a k-mesh, which is shifted off Γ, lacks the crystal's symmetry. For 107 bulk crystals with that warning, the HSE06 gaps were within 0.1 eV of VASP's. Its effect on the slabs is untested.", "warnings": ["Nothing tests how far the two crystals would react in time, or whether this interface could be grown. Other faces, endings or oxygen contents can give very different values."], "caution": "Some of these results are doubtful; see the notes after them.", "substrate": {"formula": "GaAs", "space_group": "F-43m", "lattice_lengths_A": [5.65, 5.65, 5.65], "face": "(110)", "cells_in_the_ending": 1, "outer_planes_before_relaxing": "GaAs, GaAs at 2.0 Å", "on_the_relaxed_bare_face": "each element's outermost atom lies at a depth of 0.0 Å for As and 0.7 Å for Ga", "hse06_gap_eV": 1.31, "r2scan_rvv10_gap_without_spin_orbit_coupling_eV": 1.02, "spin_orbit_coupling_included": true, "bare_ionisation_energy_eV": 5.17, "bare_electron_affinity_eV": 3.86}, "film": {"formula": "PtSe2", "space_group": "P-3m1", "lattice_lengths_A": [3.73, 3.73, 5.346], "face": "(0001)", "cells_in_the_ending": 1, "outer_planes_before_relaxing": "Se, Pt at 1.3 Å, Se at 2.6 Å", "on_the_relaxed_bare_face": "each element's outermost atom lies at a depth of 0.0 Å for Se and 1.3 Å for Pt", "note": "The lattice lengths are the unstrained crystal's, and the bare levels the strained film's.", "bare_work_function_eV": 4.96}, "fit": "11 cells of PtSe₂(0001) on 6 of GaAs(110), with [5-4-10] along [1-1-1], in 135.4 Å² and 243 atoms; the film is strained by +4.4% and −2.1% in the plane and −1.3% along its normal", "values": {"electron_barrier_eV": 0.84, "hole_barrier_eV": 0.47, "work_of_separation_J_per_m2": 0.26, "shortest_distance_across_A": 3.22, "interface_dipole_eV": 0.26}, "standard_errors": {"electron_barrier_eV": 0.1, "hole_barrier_eV": 0.1, "interface_dipole_eV": 0.1}, "definitions": {"electron_barrier_eV": "The substrate's conduction edge less the Fermi level.", "hole_barrier_eV": "The Fermi level less the substrate's valence edge.", "work_of_separation_J_per_m2": "The energy to part the interface into two relaxed slabs, with the film still strained.", "shortest_distance_across_A": "The shortest distance between an atom of the substrate and one of the film.", "interface_dipole_eV": "How far joining raises the film's levels against the substrate's, from where a common vacuum level puts them.", "standard_errors": "Rough allowances for tied endings, a field in a slab, charge in r²SCAN's bands or a semimetal's gap on the k-mesh. They aren't statistical, and leave out the method's own error."}, "search": ["the learned potential PET-MAD, with D3's dispersion, relaxed 32 placings, and has a work of separation of 0.26 J/m² for this one", "GaAs ends, before relaxing and in one cell of its face, in GaAs, GaAs at 2.0 Å", "PtSe₂ ends, before relaxing and in one cell of its face, in Se, Pt at 1.3 Å, Se at 2.6 Å"], "other_endings": [], "bonding": "shortest distance across 3.22 Å (Se–As, the film's atom first); contacts within 1.17 times their covalent radii and 0.7 Å of both atoms' shortest: none", "structure": {"cell_A": [[7.99, 5.65, 0.0], [-7.99, 11.299, 0.0], [0.0, 0.0, 51.84]], "symbols": "Ga As Ga As Ga As Ga As Ga As Ga As Ga As Ga As Ga As Ga As Ga As Ga As Ga As Ga As Ga As Ga As Ga As Ga As Ga As Ga As Ga As Ga As Ga As Ga As Ga As Ga As Ga As Ga As Ga As Ga As Ga As Ga As Ga As Ga As Ga As Ga As Ga As Ga As Ga As Ga As Ga As Ga As Ga As Ga As Ga As Ga As Ga As Ga As Ga As Ga As Ga As Ga As Ga As Ga As Ga As Ga As Ga As Ga As Ga As Ga As Ga As Ga As Ga As Ga As Ga As Ga As Ga As Ga As Ga As Ga As Ga As Ga As Se Pt Se Se Pt Se Se Pt Se Se Pt Se Se Pt Se Se Pt Se Se Pt Se Se Pt Se Se Pt Se Se Pt Se Se Pt Se Se Pt Se Se Pt Se Se Pt Se Se Pt Se Se Pt Se Se Pt Se Se Pt Se Se Pt Se Se Pt Se Se Pt Se Se Pt Se Se Pt Se Se Pt Se Se Pt Se Se Pt Se Se Pt Se Se Pt Se Se Pt Se Se Pt Se Se Pt Se Se Pt Se Se Pt Se", "substrate_atoms": 144, "positions_from_the_learned_potential_A": [[-2.0, 8.07, 7.38], [-4.0, 6.88, 6.71], [-4.0, 5.66, 8.87], [-2.0, 9.9, 8.97], [-2.0, 8.46, 10.96], [-4.0, 7.04, 10.93], [-3.99, 5.65, 12.95], [-2.0, 9.89, 12.95], [-2.0, 8.47, 14.94], [-3.99, 7.06, 14.94], [-3.99, 5.65, 16.94], [-2.0, 9.89, 16.94], [-2.0, 8.47, 18.94], [-3.99, 7.06, 18.94], [-3.99, 5.65, 20.94], [-2.0, 9.89, 20.94], [-2.0, 8.47, 22.93], [-3.99, 7.06, 22.93], [3.99, 11.29, 24.92], [-1.99, 9.86, 24.95], [-1.99, 8.5, 27.03], [-3.99, 7.07, 26.93], [3.98, 10.92, 28.54], [-1.99, 9.71, 29.19], [-2.0, 13.72, 7.38], [-4.0, 12.53, 6.71], [-4.0, 11.31, 8.87], [5.99, 4.25, 8.97], [-2.0, 14.11, 10.96], [-4.0, 12.69, 10.93], [-3.99, 11.3, 12.95], [5.99, 4.24, 12.95], [-2.0, 14.12, 14.94], [-3.99, 12.71, 14.94], [-3.99, 11.3, 16.94], [5.99, 4.24, 16.94], [-2.0, 14.12, 18.94], [-3.99, 12.71, 18.94], [-3.99, 11.3, 20.94], [5.99, 4.24, 20.94], [-2.0, 14.12, 22.93], [-3.99, 12.71, 22.93], [-3.99, 11.29, 24.92], [-2.0, 15.52, 24.94], [-1.99, 14.16, 27.01], [-3.99, 12.73, 26.93], [-3.98, 10.93, 28.54], [-1.97, 15.39, 29.16], [1.99, 2.42, 7.38], [-0.01, 1.23, 6.71], [-0.0, 0.01, 8.87], [1.99, 4.25, 8.97], [2.0, 2.81, 10.96], [-0.0, 1.39, 10.93], [0.0, 0.0, 12.95], [2.0, 4.24, 12.95], [2.0, 2.82, 14.94], [-0.0, 1.41, 14.94], [0.0, 0.0, 16.94], [2.0, 4.24, 16.94], [2.0, 2.82, 18.94], [0.0, 1.41, 18.94], [0.0, 0.0, 20.94], [2.0, 4.24, 20.94], [2.0, 2.82, 22.93], [-0.0, 1.41, 22.93], [0.01, 16.94, 24.91], [2.0, 4.22, 24.94], [2.01, 2.85, 27.0], [0.01, 1.44, 26.9], [0.03, 16.58, 28.5], [2.01, 4.05, 29.17], [1.99, 8.07, 7.38], [-0.01, 6.88, 6.71], [-0.0, 5.66, 8.87], [1.99, 9.9, 8.97], [2.0, 8.46, 10.96], [-0.0, 7.04, 10.93], [0.0, 5.65, 12.95], [2.0, 9.89, 12.95], [2.0, 8.47, 14.94], [-0.0, 7.06, 14.94], [-0.0, 5.65, 16.94], [2.0, 9.89, 16.94], [2.0, 8.47, 18.94], [0.0, 7.06, 18.94], [0.0, 5.65, 20.94], [2.0, 9.89, 20.94], [2.0, 8.47, 22.93], [-0.0, 7.06, 22.93], [0.0, 5.64, 24.92], [1.99, 9.87, 24.94], [1.98, 8.5, 26.99], [-0.0, 7.06, 26.93], [-0.01, 5.23, 28.52], [1.97, 9.72, 29.14], [1.99, 13.72, 7.38], [-0.01, 12.53, 6.71], [-0.0, 11.31, 8.87], [-6.0, 9.9, 8.97], [2.0, 14.11, 10.96], [-0.0, 12.69, 10.93], [0.0, 11.3, 12.95], [-5.99, 9.89, 12.95], [2.0, 14.12, 14.94], [0.0, 12.71, 14.94], [-0.0, 11.3, 16.94], [-5.99, 9.89, 16.94], [2.0, 14.12, 18.94], [0.0, 12.71, 18.94], [-0.0, 11.3, 20.94], [-5.99, 9.89, 20.94], [2.0, 14.12, 22.93], [-0.0, 12.71, 22.93], [-0.0, 11.3, 24.93], [-5.98, 9.87, 24.94], [-5.98, 8.5, 27.0], [-0.0, 12.73, 26.93], [-0.02, 10.96, 28.57], [-5.97, 9.72, 29.16], [5.99, 8.07, 7.38], [3.99, 6.88, 6.71], [3.99, 5.66, 8.87], [-2.0, 4.25, 8.97], [5.99, 8.46, 10.96], [3.99, 7.04, 10.93], [3.99, 5.65, 12.95], [-2.0, 4.24, 12.95], [5.99, 8.47, 14.94], [3.99, 7.06, 14.94], [3.99, 5.65, 16.94], [-2.0, 4.24, 16.94], [5.99, 8.47, 18.94], [3.99, 7.06, 18.94], [3.99, 5.65, 20.94], [-2.0, 4.24, 20.94], [5.99, 8.47, 22.93], [3.99, 7.06, 22.93], [3.99, 5.64, 24.91], [-2.0, 4.22, 24.93], [5.98, 8.49, 26.96], [3.98, 7.07, 26.91], [4.0, 5.27, 28.52], [-2.02, 4.01, 29.13], [4.67, 5.24, 45.13], [3.91, 7.28, 43.84], [2.42, 5.73, 42.57], [4.48, 5.18, 39.9], [3.73, 7.22, 38.62], [2.25, 5.67, 37.34], [4.29, 5.1, 34.74], [3.55, 7.18, 33.49], [2.06, 5.64, 32.21], [-4.04, 12.94, 45.13], [3.18, 3.68, 43.84], [1.69, 2.13, 42.57], [-4.23, 12.88, 39.9], [3.0, 3.63, 38.62], [1.52, 2.08, 37.34], [-4.4, 12.8, 34.67], [2.8, 3.57, 33.45], [1.3, 2.02, 32.14], [0.31, 0.61, 45.13], [-0.45, 2.66, 43.84], [6.05, 6.75, 42.57], [0.13, 0.56, 39.9], [-0.63, 2.6, 38.62], [5.88, 6.7, 37.34], [-0.06, 0.48, 34.7], [-0.82, 2.55, 33.46], [5.67, 6.64, 32.17], [-1.14, 10.37, 45.13], [-1.9, 12.42, 43.84], [-3.39, 10.86, 42.57], [-1.33, 10.31, 39.9], [-2.08, 12.36, 38.62], [-3.57, 10.81, 37.34], [-1.52, 10.25, 34.62], [-2.29, 12.3, 33.35], [-3.8, 10.77, 32.08], [-4.77, 9.35, 45.13], [-5.53, 11.39, 43.84], [0.97, 15.49, 42.57], [-4.96, 9.29, 39.9], [-5.71, 11.33, 38.62], [0.79, 15.43, 37.34], [-5.14, 9.21, 34.63], [-5.92, 11.27, 33.4], [0.54, 15.39, 32.12], [-0.41, 13.97, 45.13], [-1.18, 16.01, 43.84], [-2.66, 14.46, 42.57], [-0.6, 13.91, 39.9], [-1.36, 15.95, 38.62], [-2.84, 14.4, 37.34], [-0.78, 13.82, 34.64], [6.43, 4.59, 33.43], [-3.09, 14.36, 32.13], [1.77, 7.81, 45.13], [1.0, 9.85, 43.84], [-0.49, 8.3, 42.57], [1.58, 7.75, 39.9], [0.82, 9.79, 38.62], [-0.66, 8.24, 37.34], [1.41, 7.76, 34.72], [0.64, 9.74, 33.36], [-0.83, 8.14, 32.11], [-1.87, 6.78, 45.13], [-2.63, 8.82, 43.84], [-4.12, 7.27, 42.57], [-2.05, 6.72, 39.9], [-2.81, 8.76, 38.62], [-4.29, 7.21, 37.34], [-2.24, 6.72, 34.7], [-3.0, 8.71, 33.34], [-4.47, 7.12, 32.06], [2.49, 11.4, 45.13], [1.73, 13.44, 43.84], [0.24, 11.89, 42.57], [2.3, 11.34, 39.9], [1.55, 13.39, 38.62], [0.07, 11.84, 37.34], [2.1, 11.31, 34.65], [1.35, 13.33, 33.33], [-0.14, 11.77, 32.04], [1.04, 4.21, 45.13], [0.28, 6.25, 43.84], [-1.21, 4.7, 42.57], [0.85, 4.15, 39.9], [0.1, 6.19, 38.62], [-1.39, 4.64, 37.34], [0.66, 4.09, 34.75], [-0.08, 6.17, 33.49], [-1.54, 4.62, 32.23], [5.4, 8.83, 45.13], [-3.35, 5.22, 43.84], [3.15, 9.32, 42.57], [5.21, 8.77, 39.9], [-3.54, 5.17, 38.62], [2.97, 9.27, 37.34], [5.04, 8.75, 34.74], [4.28, 10.78, 33.44], [2.84, 9.19, 32.18]], "relaxed_positions_A": [[-2.0, 8.07, 7.38], [-4.0, 6.88, 6.71], [-4.0, 5.66, 8.87], [-2.0, 9.9, 8.97], [-2.0, 8.46, 10.96], [-4.0, 7.04, 10.93], [-3.99, 5.65, 12.95], [-2.0, 9.89, 12.95], [-2.0, 8.47, 14.94], [-3.99, 7.06, 14.94], [-3.99, 5.65, 16.94], [-2.0, 9.89, 16.94], [-2.0, 8.47, 18.94], [-3.99, 7.06, 18.94], [-3.99, 5.65, 20.94], [-2.0, 9.89, 20.94], [-2.0, 8.47, 22.93], [-3.99, 7.06, 22.93], [3.99, 11.29, 24.92], [-1.99, 9.87, 24.95], [-1.99, 8.5, 27.02], [-3.99, 7.08, 26.92], [3.99, 10.91, 28.51], [-1.99, 9.71, 29.17], [-2.0, 13.72, 7.38], [-4.0, 12.53, 6.71], [-4.0, 11.31, 8.87], [5.99, 4.25, 8.97], [-2.0, 14.11, 10.96], [-4.0, 12.69, 10.93], [-3.99, 11.3, 12.95], [5.99, 4.24, 12.95], [-2.0, 14.12, 14.94], [-3.99, 12.71, 14.94], [-3.99, 11.3, 16.94], [5.99, 4.24, 16.94], [-2.0, 14.12, 18.94], [-3.99, 12.71, 18.94], [-3.99, 11.3, 20.94], [5.99, 4.24, 20.94], [-2.0, 14.12, 22.93], [-3.99, 12.71, 22.93], [-3.99, 11.29, 24.92], [-2.0, 15.52, 24.94], [-1.99, 14.16, 27.0], [-3.98, 12.74, 26.93], [-3.98, 10.93, 28.53], [-1.97, 15.39, 29.14], [1.99, 2.42, 7.38], [-0.01, 1.23, 6.71], [-0.0, 0.01, 8.87], [1.99, 4.25, 8.97], [2.0, 2.81, 10.96], [-0.0, 1.39, 10.93], [0.0, 0.0, 12.95], [2.0, 4.24, 12.95], [2.0, 2.82, 14.94], [0.0, 1.41, 14.94], [0.0, 0.0, 16.94], [2.0, 4.24, 16.94], [2.0, 2.82, 18.94], [0.0, 1.41, 18.94], [0.0, 0.0, 20.94], [2.0, 4.24, 20.94], [2.0, 2.82, 22.93], [0.0, 1.41, 22.93], [0.01, 16.94, 24.91], [2.0, 4.22, 24.94], [2.01, 2.85, 26.99], [0.01, 1.44, 26.9], [0.03, 16.58, 28.49], [2.01, 4.05, 29.15], [1.99, 8.07, 7.38], [-0.01, 6.88, 6.71], [-0.0, 5.66, 8.87], [1.99, 9.9, 8.97], [2.0, 8.46, 10.96], [-0.0, 7.04, 10.93], [0.0, 5.65, 12.95], [2.0, 9.89, 12.95], [2.0, 8.47, 14.94], [0.0, 7.06, 14.94], [0.0, 5.65, 16.94], [2.0, 9.89, 16.94], [2.0, 8.47, 18.94], [0.0, 7.06, 18.94], [0.0, 5.65, 20.94], [2.0, 9.89, 20.94], [2.0, 8.47, 22.93], [0.0, 7.06, 22.93], [0.0, 5.64, 24.91], [1.99, 9.87, 24.94], [1.99, 8.49, 26.98], [-0.0, 7.06, 26.92], [-0.0, 5.24, 28.5], [1.97, 9.72, 29.11], [1.99, 13.72, 7.38], [-0.01, 12.53, 6.71], [-0.0, 11.31, 8.87], [-6.0, 9.9, 8.97], [2.0, 14.11, 10.96], [-0.0, 12.69, 10.93], [0.0, 11.3, 12.95], [-5.99, 9.89, 12.95], [2.0, 14.12, 14.94], [0.0, 12.71, 14.94], [0.0, 11.3, 16.94], [-5.99, 9.89, 16.94], [2.0, 14.12, 18.94], [0.0, 12.71, 18.94], [0.0, 11.3, 20.94], [-5.99, 9.89, 20.94], [2.0, 14.12, 22.93], [0.0, 12.71, 22.93], [-0.0, 11.3, 24.92], [-5.99, 9.87, 24.94], [-5.98, 8.5, 27.0], [0.0, 12.74, 26.92], [-0.02, 10.96, 28.55], [-5.97, 9.72, 29.14], [5.99, 8.07, 7.38], [3.99, 6.88, 6.71], [3.99, 5.66, 8.87], [-2.0, 4.25, 8.97], [5.99, 8.46, 10.96], [3.99, 7.04, 10.93], [3.99, 5.65, 12.95], [-2.0, 4.24, 12.95], [5.99, 8.47, 14.94], [3.99, 7.06, 14.94], [3.99, 5.65, 16.94], [-2.0, 4.24, 16.94], [5.99, 8.47, 18.94], [3.99, 7.06, 18.94], [3.99, 5.65, 20.94], [-2.0, 4.24, 20.94], [5.99, 8.47, 22.93], [3.99, 7.06, 22.93], [3.99, 5.64, 24.91], [-2.0, 4.22, 24.93], [5.98, 8.49, 26.96], [3.98, 7.07, 26.91], [4.0, 5.27, 28.51], [-2.01, 4.02, 29.11], [4.68, 5.23, 45.12], [3.92, 7.27, 43.83], [2.43, 5.72, 42.56], [4.49, 5.17, 39.9], [3.74, 7.22, 38.61], [2.25, 5.67, 37.33], [4.29, 5.09, 34.76], [3.55, 7.17, 33.52], [2.05, 5.63, 32.23], [-4.04, 12.94, 45.12], [3.19, 3.68, 43.83], [1.7, 2.13, 42.56], [-4.23, 12.88, 39.9], [3.01, 3.62, 38.61], [1.53, 2.07, 37.33], [-4.41, 12.8, 34.68], [2.8, 3.56, 33.47], [1.3, 2.02, 32.15], [0.32, 0.61, 45.12], [-0.44, 2.65, 43.83], [6.06, 6.75, 42.56], [0.13, 0.55, 39.9], [-0.62, 2.59, 38.61], [5.88, 6.69, 37.33], [-0.06, 0.48, 34.71], [-0.82, 2.54, 33.48], [5.66, 6.64, 32.18], [-1.13, 10.37, 45.12], [-1.9, 12.41, 43.83], [-3.38, 10.86, 42.56], [-1.32, 10.31, 39.9], [-2.08, 12.35, 38.61], [-3.56, 10.8, 37.33], [-1.52, 10.25, 34.63], [-2.29, 12.3, 33.37], [-3.8, 10.77, 32.08], [-4.76, 9.34, 45.12], [-5.53, 11.38, 43.83], [0.97, 15.48, 42.56], [-4.95, 9.28, 39.9], [-5.71, 11.33, 38.61], [0.8, 15.43, 37.33], [-5.14, 9.21, 34.64], [-5.92, 11.27, 33.41], [0.54, 15.39, 32.12], [-0.41, 13.96, 45.12], [-1.17, 16.01, 43.83], [-2.66, 14.45, 42.56], [-0.59, 13.9, 39.9], [-1.35, 15.95, 38.61], [-2.83, 14.4, 37.33], [-0.78, 13.83, 34.65], [6.42, 4.59, 33.45], [-3.09, 14.35, 32.15], [1.77, 7.8, 45.12], [1.01, 9.84, 43.83], [-0.48, 8.29, 42.56], [1.58, 7.74, 39.9], [0.83, 9.79, 38.61], [-0.65, 8.24, 37.33], [1.4, 7.75, 34.75], [0.64, 9.73, 33.39], [-0.83, 8.13, 32.12], [-1.86, 6.77, 45.12], [-2.62, 8.82, 43.83], [-4.11, 7.26, 42.56], [-2.05, 6.71, 39.9], [-2.8, 8.76, 38.61], [-4.29, 7.21, 37.33], [-2.25, 6.72, 34.71], [-3.0, 8.7, 33.35], [-4.47, 7.12, 32.07], [2.5, 11.4, 45.12], [1.74, 13.44, 43.83], [0.25, 11.89, 42.56], [2.31, 11.34, 39.9], [1.56, 13.38, 38.61], [0.07, 11.83, 37.33], [2.1, 11.31, 34.66], [1.35, 13.33, 33.35], [-0.13, 11.77, 32.05], [1.05, 4.21, 45.12], [0.28, 6.25, 43.83], [-1.21, 4.7, 42.56], [0.86, 4.15, 39.9], [0.1, 6.19, 38.61], [-1.38, 4.64, 37.33], [0.66, 4.08, 34.77], [-0.08, 6.15, 33.52], [-1.55, 4.61, 32.24], [5.4, 8.83, 45.12], [-3.35, 5.22, 43.83], [3.15, 9.32, 42.56], [5.22, 8.77, 39.9], [-3.53, 5.16, 38.61], [2.98, 9.26, 37.33], [5.04, 8.74, 34.76], [4.27, 10.77, 33.46], [2.83, 9.18, 32.19]], "largest_force_eV_per_A": 0.022}, "notes_on_the_results": {"warnings": ["PtSe₂ has few states at its Fermi level, which its faces, strain or doping can therefore move, and it's calculated without spin–orbit coupling. On this k-mesh its slab shows a gap of 0.19 eV, within which that level is unsure, and the standard errors allow half of it.", "The calculated cell of PtSe₂ differs in shape from its measured one by over 5%, so the fit and the strains may not be the real crystal's."]}, "run_times": ["structure search with the learned potential PET-MAD and D3 (243 atoms): 326 s on 16 vCPUs (AMD EPYC).", "r²SCAN+rVV10 potentials and edges of a bulk crystal in our DFT code (2 atoms): 9 s on 16 vCPUs (Intel Xeon).", "HSE06 band edges of a bulk crystal in our DFT code (2 atoms): 11 s on 16 vCPUs (Intel Xeon).", "r²SCAN+rVV10 relaxation of a slab in our DFT code, 3 runs (99 to 243 atoms): 62 to 975 s each on 16 vCPUs (Intel Xeon).", "r²SCAN+rVV10 single point of a slab in our DFT code (243 atoms): 568 s on 60 vCPUs (Intel Xeon).", "r²SCAN+rVV10 single point of a slab in our DFT code, 2 runs (99 to 144 atoms): 205 to 225 s each on 16 vCPUs (Intel Xeon)."]}